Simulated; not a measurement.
{"formula": "RbKCo2Se4", "space_group": "C2", "property": "magnetic ground state among collinear orders", "method": {"name": "r²SCAN+rVV10", "program": "dft", "known_error": "On metals of V to Ni other than oxides and halides in our tests, it told rightly whether a magnet has a net moment or is an antiferromagnet in 82 of 96, made strong magnets' net moments 14% too large on average, and gave moments to 13 of 22 that have no magnetic order. Its competing phases and elements may have used any of our builds. Put on one zero, their energies agreed within 0.13 meV per atom in nine of ten, but about one magnetic run in fifty ended in another state."}, "notes": ["The moments are spins alone, and a site's is that within a sphere whose radius is about 0.4 of its atom's shortest bond.", "A label such as Co1 counts that element's sites, in the structure's order.", "Plain r²SCAN's moments in the antiferromagnetic metals that we tested were about right where the measured ones are large, but 1 to 2 μB too high where those are about 2 μB or less. Plain r²SCAN also gives moments, small or large, to many metals that have no magnetic order.", "Without a U, r²SCAN+rVV10 can turn an insulating sulfide or selenide with moments into a metal, as r²SCAN did GaV₄S₈ in our tests, though most such metals had no gap in HSE06 either."], "caution": "Some of these results are doubtful; see the notes after them.", "structure": {"cell": {"a": 7.214, "b": 11.596, "c": 5.606, "beta": 113.22}, "sites": [["Rb", "2a", 0, 0, 0], ["K", "2b", 0, 0.7247, 0.5], ["Co", "2a", 0, 0.3611, 0], ["Co", "2b", 0, 0.3553, 0.5], ["Se", "4c", 0.1918, 0.4725, 0.3501], ["Se", "4c", 0.2, 0.2473, 0.8558]], "relaxed_in": "r²SCAN+rVV10", "starting_structure": "a calculated one from the Open Quantum Materials Database"}, "values": {"magnetic_order": "antiferromagnetic", "kind_of_order_is_decided_in_this_method": false, "net_moment_μB_per_formula_unit": 0.0, "site_moments_μB": {"Co1": [2.27, -2.27], "Co2": [1.8, -1.8], "Se1": [0.1, -0.1], "Se2": [0.08, -0.08]}, "list_of_orders": [{"order": "the ground state's order (spins opposed in all of the Co1–Co2 pairs at 2.80 Å, all at 6.63 Å and none at 6.76 Å)", "energy_meV_per_magnetic_atom": -129}, {"order": "spins opposed in all of the Co1–Co2 pairs at 2.80 Å, all at 6.63 Å and all at 6.76 Å", "energy_meV_per_magnetic_atom": -125}, {"order": "spins opposed in all of the Co1–Co2 pairs at 2.80 Å, none at 6.63 Å and half at 6.76 Å", "energy_meV_per_magnetic_atom": -119}, {"order": "spins opposed in half of the Co1–Co2 pairs at 2.80 Å, half at 6.63 Å and all at 6.76 Å", "energy_meV_per_magnetic_atom": -87}, {"order": "parallel spins", "energy_meV_per_magnetic_atom": 0}]}, "ground_state": {"method": "r²SCAN+rVV10", "program": "dft", "energy_above_hull_meV_per_atom": 48}, "notes_on_the_results": {"notes": ["By their coarse meshes of k-points, the list's energies can be several meV off.", "The magnetic order is undecided, since the lowest states are too close to rank with confidence. One of them has a net moment of 0.9 μB per formula unit, and the values are for another. Spins are opposed in all of the Co1–Co2 pairs at 2.80 Å. The spins form alternating (1 0 −1) layers, 2.6 Å apart.", "This is the lowest state found from 21 collinear starts. The list's distances and energies, per Co, are from rougher runs with fewer k-points, on one structure close to the final one. With the two compared states relaxed and with the full k-points, this state lies 108 meV per Co below parallel spins. The list leaves out further states, from −83 up."]}}